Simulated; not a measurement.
{"formula": "Rb2MoBr5Cl", "space_group": "Fmm2", "property": "relaxed structure and formation energy", "method": {"name": "r²SCAN+U+rVV10 (U = 2.7 eV on Mo)", "program": "dft", "known_error": "On oxides and halides with a U in our tests, it missed measured formation enthalpies by 0.03 eV per atom and volumes by 2% on average. Its competing phases and elements may have used any of our builds. Put on one zero, their energies agreed within 0.13 meV per atom in nine of ten, but about one magnetic run in fifty ended in another state."}, "notes": ["A learned potential took the relaxation's first steps, and DFT finished it. No distortion of lower symmetry was looked for, except any that an order of spins or orbitals brings, so the crystal may be unstable against one.", "The hull is built from a list of measured and predicted phases of these elements, in the same method. Most of those were relaxed by a learned potential and then loosely by DFT, which in a few left the potential's cell as it was.", "The energies of the metals with a U, and of O₂, F₂ and Cl₂, each have a shift that is fitted to measured formation enthalpies.", "A label such as Br1 counts that element's sites, in the structure's order.", "The formation energy is relative to bcc Rb, Mo's fitted energy, solid Br₂ and Cl₂'s fitted energy.", "Its gap is called direct or indirect in the zone of the magnetic cell, which is twice as large as the crystal's primitive cell and folds its bands.", "r²SCAN+U+rVV10 can choose the wrong magnetic order, or give one to a crystal that really has none.", "With a U, an order of the d orbitals can distort a crystal far more than it really does."], "caution": "Some of these results are doubtful; see the notes after them.", "structure": {"cell": {"a": 10.245, "b": 10.818, "c": 10.106}, "sites": [["Rb", "8b", 0.25, 0.25, 0], ["Mo", "4a", 0, 0, 0.2481], ["Br", "4a", 0, 0, 0.4989], ["Br", "8c", 0, 0.2396, 0.2492], ["Br", "8d", 0.2479, 0, 0.2517], ["Cl", "4a", 0, 0, 0.0131]], "relaxed_in": "r²SCAN+U+rVV10 (U = 2.7 eV on Mo)", "before_relaxation": {"source": "a calculated one from the Alexandria database", "space_group": "I4mm", "cell": {"a": 7.605, "c": 10.597}, "sites": [["Rb", "4b", 0, 0.5, 0], ["Mo", "2a", 0, 0, 0.249], ["Br", "2a", 0, 0, 0.4903], ["Br", "8c", 0.2387, 0.2387, 0.25], ["Cl", "2a", 0, 0, 0.0233]]}}, "values": {"formation_energy_eV_per_atom": -1.39, "energy_above_hull_meV_per_atom": 3, "band_gap_eV": 0.93, "gap_is_direct": true, "least_direct_gap_eV": 0.93, "density_g_per_cm3": 4.16, "volume_Å3_per_atom": 31.11, "magnetic_order": "antiferromagnetic", "kind_of_order_is_decided_in_this_method": true, "net_moment_μB_per_formula_unit": 0.0, "dimensions_of_bonding": 3, "is_polar": true, "nearest_neighbours_Å": {"Mo–Cl": 2.38, "Mo–Br": 2.53, "Rb–Br": 3.59}, "neighbours": {"Rb": "10 Br at 3.59 to 3.72 Å and 2 Cl at 3.73 Å [RbBr₁₀Cl₂ cuboctahedron]", "Mo": "1 Cl at 2.38 Å and 5 Br (1 at 2.53, 2 at 2.54 and 2 at 2.59 Å) [MoClBr₅ octahedron]", "Br1": "1 Mo at 2.53 Å and 4 Rb at 3.72 Å", "Br2": "1 Mo at 2.59 Å and 4 Rb (2 at 3.59 and 2 at 3.60 Å)", "Br3": "1 Mo at 2.54 Å and 4 Rb (2 at 3.69 and 2 at 3.71 Å)", "Cl": "1 Mo at 2.38 Å and 4 Rb at 3.73 Å"}, "lowest_mixture_of_other_formulas": [{"formula": "Rb3Mo2Br9", "space_group": "P6_3/mmc", "share_of_atoms": 0.648, "formation_energy_eV_per_atom": -1.406, "structure_is_from": "the Materials Project"}, {"formula": "RbBr3", "space_group": "Pnma", "share_of_atoms": 0.185, "formation_energy_eV_per_atom": -1.063, "structure_is_by_analogy": true}, {"formula": "Rb2MoCl6", "space_group": "Fm-3m", "share_of_atoms": 0.167, "formation_energy_eV_per_atom": -1.708, "structure_is_by_analogy": true}], "energy_above_that_mixture_meV_per_atom": 3}, "notes_on_the_results": {"notes": ["The crystal's relaxation began in space group I4mm with 9 atoms in the primitive cell, and didn't keep that symmetry.", "Another structure of this formula, one from Alexandria in space group I4mm, lies 2 meV per atom above the crystal, which counts as a tie, and has nearly the same volume.", "Occupations of the d shells' natural orbitals, out of 1 for each spin, with U = 2.7 eV on Mo: Mo, majority 0.99 × 2, 0.50, 0.45, 0.31 and minority 0.41, 0.40, 0.19, 0.14 × 2.", "The electrons with a U may settle in several states, and this is the lowest that a search found in this cell. The orbitals with a U have less symmetry than the starting structure, and the atoms were free to follow.", "The gap in r²SCAN+U+rVV10 may be too narrow, but a U on Mo or W can also open a gap in a crystal that is really a metal."]}, "run_times": {"relaxation_and_ground_state": ["The learned potential PET-MAD, first guess at the structure, which DFT may not use (9 atoms): 15 s on 4 vCPUs (AMD EPYC).", "r²SCAN+U+rVV10 single point (9 atoms, 3×3×3 k-mesh, spin-polarised): 29 s on 4 vCPUs (AMD EPYC).", "r²SCAN+U+rVV10 search for the lowest filling of the orbitals, 4 runs (spin-polarised, light settings): from 98 s (18 atoms, 4 k-points) to 4.0 min (9 atoms, 2×2×2 k-mesh) on 4 vCPUs (AMD EPYC), summing to 11 min.", "r²SCAN+U+rVV10 single point, 16 runs: from 9 s (9 atoms, 3×3×3 k-mesh, spin-polarised) to 36 s (18 atoms, 24 k-points, spin-polarised, light settings) on 4 vCPUs (AMD EPYC), summing to 4.7 min.", "r²SCAN+U+rVV10 single point, 5 runs (spin-polarised): from 11 s (18 atoms, 24 k-points, light settings) to 25 s (9 atoms, 192 k-points) on 16 vCPUs (AMD EPYC), summing to 96 s.", "r²SCAN+U+rVV10 relaxation, 8 runs (spin-polarised): from 10 s (9 atoms, 4×4×4 k-mesh, 2 steps) to 2.5 min (18 atoms, 72 k-points, 9 steps) on 16 vCPUs, summing to 6.3 min.", "r²SCAN+U+rVV10 single point with band energies, 2 runs (18 atoms, 72 k-points, spin-polarised): 36 s (bands at 37 k-points) and 61 s (bands at 88 k-points) on 16 vCPUs (AMD EPYC).", "Together these used 3.6 vCPU-hours."]}}